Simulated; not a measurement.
{"formula": "Pd3CrO6", "space_group": "Cmmm", "property": "plasma frequency and Fermi velocity", "method": {"name": "r²SCAN", "program": "The DFT code and BoltzTraP2 26.3.1", "known_error": "In our tests on 28 metals, its plasma frequencies missed the measured ones by 13% in the median and were mostly too high, most of all in the magnets Fe and FeSn, at 1.7 and 2.6 times the measured."}, "notes": ["BoltzTraP2 interpolated the bands from 432 irreducible k-points. The sums over the Fermi surface are at 300 K, without spin–orbit coupling. The plasma frequency is Drude's, unscreened. All electrons are taken to have one mean free path λ, which isn't calculated. Correlations that make electrons heavier are left out.", "These are the figures of the magnetic order that is given, and can change much with that order.", "The remaining notes are on the crystal's structure and ground state.", "Without a U, r²SCAN can turn an insulating oxide or halide with moments into a metal.", "r²SCAN can give a metal moments that are too large, or that the real one lacks, and can choose the wrong order."], "caution": "Some of these results are doubtful; see the notes after them.", "structure": {"cell": {"a": 7.207, "b": 9.905, "c": 3.09}, "sites": [["Pd", "2a", 0, 0, 0], ["Pd", "4f", 0.25, 0.25, 0.5], ["Cr", "2b", 0.5, 0, 0], ["O", "4j", 0, 0.3689, 0.5], ["O", "8p", 0.212, 0.1236, 0]], "relaxed_in": "r²SCAN", "starting_structure": "a calculated one from the Alexandria database"}, "values": {"plasma_frequency_eV": 0.37, "rms_fermi_velocity_1e5_m_per_s": 1.09, "resistivity_times_mean_free_path_1e-16_ohm_m2": 437, "lowest_plasma_frequency_eV": 0.29, "highest_plasma_frequency_eV": 0.46, "resistivity_times_mean_free_path_along_best_axis_1e-16_ohm_m2": 274, "resistivity_times_mean_free_path_along_worst_axis_1e-16_ohm_m2": 701}, "ground_state": {"method": "r²SCAN", "program": "dft", "energy_above_hull_meV_per_atom": 132, "magnetic_order": "antiferromagnetic"}, "notes_on_the_results": {"notes": ["The plasma frequency is 0.46 eV along a, 0.35 along b and 0.29 along c, with a root mean square of 0.37. On their own k-mesh, these sums have 0.049 states per eV and atom at the Fermi level.", "The resistivity times λ is 274 × 10⁻¹⁶ Ω m² along a, 558 along b and 701 along c, with a harmonic mean of 437.", "In this method it has few carriers, whose number rests on a slight overlap of the bands, so these figures are only rough.", "The remaining notes are on the crystal's structure and ground state.", "In its magnetic order, a distortion shifts atoms by up to 0.04 Å, which is averaged out in the structure that is given."]}, "run_times": {"this_property": ["r²SCAN single point with band energies, 5 runs (20 atoms, 384 k-points, spin-polarised): from 41 s (bands at 72 k-points) to 1.8 min (bands at 432 k-points) on 16 vCPUs (AMD EPYC), summing to 6.5 min.", "BoltzTraP2, band interpolation and Boltzmann transport, 3 runs (20 atoms, 12 bands): from 3 s (72 irreducible k-points) to 3 s (432 irreducible k-points) on 4 vCPUs (Intel Xeon), summing to 9 s.", "Together these used 1.7 vCPU-hours."]}}